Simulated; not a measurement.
{"series": "Loss of NHMe from Al(NHMe)Z2 as a radical, in the gas", "what_changes": "the ligand Z, which stays", "about": "These values are gathered from the members' own records, and the series may have further members that aren't given here. A pair of members is compared in the methods that have both. The methods disagree on it if two put it in opposite orders, each by more than any stated margin, and it's otherwise too close to tell if one is within that margin. Signs are counted likewise. A percentage is null where the mean size is within the margin. Agreement between methods doesn't show that they're right.", "quantities": [{"quantity": "the reaction's enthalpy at 298 K, in kJ/mol", "methods_and_checks": ["Single points, in Gaussian bases, on PBE0-D3(BJ) structures, with shared vibrational and spin–orbit terms. CCSD(T) is in a triple-zeta basis, with MP2's correction to quadruple zeta. A member may never have been made. The check that follows covers only the members that are marked as within it. On 36 measured main-group bond enthalpies (nearly all to H, halogens or alkyls, and none of them to Ga or In), ωB97M-V is off by a mean of 10 kJ/mol (3.1%), and passes the marks that were set beforehand."], "members": [{"member": "AlH2(NHMe) (Z = H)", "ωB97M-V": 431.1, "PBE0-D3(BJ)": 404.0, "r²SCAN-D4": 398.1, "ωB97M(2)": 431.0, "CCSD(T)": 427.0}, {"member": "AlMe2(NHMe) (Z = Me)", "ωB97M-V": 431.7, "PBE0-D3(BJ)": 402.6, "r²SCAN-D4": 396.8, "ωB97M(2)": 430.7, "CCSD(T)": 427.9}, {"member": "AlCl2(NHMe) (Z = Cl)", "ωB97M-V": 420.6, "PBE0-D3(BJ)": 394.2, "r²SCAN-D4": 387.2, "ωB97M(2)": 419.3, "CCSD(T)": 419.3}, {"member": "Al(NHMe)3 (Z = NHMe, methylamido)", "ωB97M-V": 421.0, "PBE0-D3(BJ)": 388.5, "r²SCAN-D4": 380.2, "ωB97M(2)": 412.4, "CCSD(T)": 411.7}], "agreement": {"margin": 4.0, "all methods": {"on_each_member's_sign": {"agree": 4, "disagree": 0}, "on_each_pair's_order": {"agree": 4, "disagree": 0, "too_close_to_tell": 2}}, "PBE0-D3(BJ) against ωB97M-V": {"on_each_member's_sign": {"agree": 4, "disagree": 0}, "on_each_pair's_order": {"agree": 4, "disagree": 0, "too_close_to_tell": 2}, "mean_difference": -28.8, "mean_absolute_difference_as_percent_of_the_mean_size": 6.8, "mean_absolute_difference_in_changes_between_members_as_percent_of_their_mean_size": 46.8}, "r²SCAN-D4 against ωB97M-V": {"on_each_member's_sign": {"agree": 4, "disagree": 0}, "on_each_pair's_order": {"agree": 4, "disagree": 0, "too_close_to_tell": 2}, "mean_difference": -35.5, "mean_absolute_difference_as_percent_of_the_mean_size": 8.3, "mean_absolute_difference_in_changes_between_members_as_percent_of_their_mean_size": 57.4}, "ωB97M(2) against ωB97M-V": {"on_each_member's_sign": {"agree": 4, "disagree": 0}, "on_each_pair's_order": {"agree": 4, "disagree": 0, "too_close_to_tell": 2}, "mean_difference": -2.75, "mean_absolute_difference_as_percent_of_the_mean_size": 0.6, "mean_absolute_difference_in_changes_between_members_as_percent_of_their_mean_size": 59.4}, "CCSD(T) against ωB97M-V": {"on_each_member's_sign": {"agree": 4, "disagree": 0}, "on_each_pair's_order": {"agree": 4, "disagree": 0, "too_close_to_tell": 2}, "mean_difference": -4.63, "mean_absolute_difference_as_percent_of_the_mean_size": 1.1, "mean_absolute_difference_in_changes_between_members_as_percent_of_their_mean_size": 56.0}}}, {"quantity": "the length of the bond that breaks, in Å", "methods_and_checks": ["Relaxed in PBE0-D3(BJ), in the DFT code. On 33 measured gas-phase bond lengths, PBE0-D3(BJ) is off by a mean of 0.009 Å (0.5%), and passes the marks that were set beforehand."], "members": [{"member": "AlH2(NHMe) (Z = H)", "PBE0-D3(BJ)": 1.767}, {"member": "AlMe2(NHMe) (Z = Me)", "PBE0-D3(BJ)": 1.776}, {"member": "AlCl2(NHMe) (Z = Cl)", "PBE0-D3(BJ)": 1.747}, {"member": "Al(NHMe)3 (Z = NHMe, methylamido)", "PBE0-D3(BJ)": 1.773}]}]}